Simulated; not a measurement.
{"formula": "Zr4CuP", "space_group": "P4/mcc", "property": "shifts of the vibrations at Γ with pressure", "method": {"name": "harmonic modes at Γ, from force constants by perturbation theory in r²SCAN, in cells with 2% less and more volume, with the shape and atoms relaxed", "program": "The DFT code, with our own scripts for the modes and their slopes", "known_error": "In our only test on a metal, Sb, the slope was nearly twice the measured one, while in 14 insulators without moments, half of 62 measured slopes, all under 10 cm⁻¹ per GPa, were met within 0.4."}, "notes": ["A Grüneisen parameter is −d ln ν/d ln V, and a slope is that times the frequency over the bulk modulus, both at zero pressure and 0 K.", "In our tests, two codes' Grüneisen parameters differed by up to 0.15 for lines above 170 cm⁻¹, and mostly by up to 0.4 for those from 90 to 150, and none under 90 was compared. For a line near 90 cm⁻¹ that pressure softens fast, they were −5.9 and −4.4.", "In our tests on 20 non-magnetic metals in r²SCAN, 1.5 times the k-points along each axis changed the highest line's Grüneisen parameter by 3% or less in 18, and by 10 and 14% in the other two.", "The k-points can move a metal's low modes far: in our tests a denser mesh raised one by half in one metal, and made a large imaginary one real in another."], "caution": "Some of these results are doubtful; see the notes after them.", "values": {"highest_mode_slope_cm-1_per_GPa": 4.1, "highest_mode_gruneisen_parameter": 1.63, "least_gruneisen_parameter_of_modes_from_50_cm-1": 0.2, "modes": [{"frequency_cm-1": 97, "symmetry": "A2g", "allowed_in": "neither Raman nor infrared", "gruneisen_parameter": 1.7, "slope_cm-1_per_GPa": 1.3, "kinetic_energy_and_motion": "Zr 67%, Cu 20%"}, {"frequency_cm-1": 128, "symmetry": "Eu", "allowed_in": "infrared", "gruneisen_parameter": 1.1, "slope_cm-1_per_GPa": 1.1, "kinetic_energy_and_motion": "Zr 69%, Cu 29%"}, {"frequency_cm-1": 132, "symmetry": "Eg", "allowed_in": "Raman", "gruneisen_parameter": 1.5, "slope_cm-1_per_GPa": 1.6, "kinetic_energy_and_motion": "Zr 85%"}, {"frequency_cm-1": 134, "symmetry": "A2g", "allowed_in": "neither Raman nor infrared", "gruneisen_parameter": 0.2, "slope_cm-1_per_GPa": 0.3, "kinetic_energy_and_motion": "Zr 97%"}, {"frequency_cm-1": 141, "symmetry": "Eg", "allowed_in": "Raman", "gruneisen_parameter": 1.6, "slope_cm-1_per_GPa": 1.8, "kinetic_energy_and_motion": "Zr 81%, Cu 18%"}, {"frequency_cm-1": 141, "symmetry": "B2g", "allowed_in": "Raman", "gruneisen_parameter": 1.8, "slope_cm-1_per_GPa": 2.0, "kinetic_energy_and_motion": "Zr 100%"}, {"frequency_cm-1": 145, "symmetry": "A1u", "allowed_in": "neither Raman nor infrared", "gruneisen_parameter": 3.2, "slope_cm-1_per_GPa": 3.7, "kinetic_energy_and_motion": "Zr 100%"}, {"frequency_cm-1": 147, "symmetry": "Eu", "allowed_in": "infrared", "gruneisen_parameter": 1.5, "slope_cm-1_per_GPa": 1.8, "kinetic_energy_and_motion": "Zr 95%"}, {"frequency_cm-1": 148, "symmetry": "B1u", "allowed_in": "neither Raman nor infrared", "gruneisen_parameter": 2.3, "slope_cm-1_per_GPa": 2.7, "kinetic_energy_and_motion": "Zr 100%"}, {"frequency_cm-1": 150, "symmetry": "B2u", "allowed_in": "neither Raman nor infrared", "gruneisen_parameter": 1.2, "slope_cm-1_per_GPa": 1.4, "kinetic_energy_and_motion": "Zr 100%"}, {"frequency_cm-1": 152, "symmetry": "A2u", "allowed_in": "infrared", "gruneisen_parameter": 1.1, "slope_cm-1_per_GPa": 1.3, "kinetic_energy_and_motion": "Cu 86%"}, {"frequency_cm-1": 154, "symmetry": "Eu", "allowed_in": "infrared", "gruneisen_parameter": 1.5, "slope_cm-1_per_GPa": 1.8, "kinetic_energy_and_motion": "Zr 97%"}, {"frequency_cm-1": 163, "symmetry": "Eg", "allowed_in": "Raman", "gruneisen_parameter": 2.2, "slope_cm-1_per_GPa": 2.9, "kinetic_energy_and_motion": "Cu 69%, Zr 29%"}, {"frequency_cm-1": 166, "symmetry": "B1g", "allowed_in": "Raman", "gruneisen_parameter": 1.4, "slope_cm-1_per_GPa": 1.9, "kinetic_energy_and_motion": "Zr 100%"}, {"frequency_cm-1": 178, "symmetry": "A1g", "allowed_in": "Raman", "gruneisen_parameter": 2.19, "slope_cm-1_per_GPa": 3.1, "kinetic_energy_and_motion": "Zr 100%"}, {"frequency_cm-1": 185, "symmetry": "B2g", "allowed_in": "Raman", "gruneisen_parameter": 1.55, "slope_cm-1_per_GPa": 2.3, "kinetic_energy_and_motion": "Zr 100%"}, {"frequency_cm-1": 186, "symmetry": "B1g", "allowed_in": "Raman", "gruneisen_parameter": 1.78, "slope_cm-1_per_GPa": 2.6, "kinetic_energy_and_motion": "Zr 100%"}, {"frequency_cm-1": 192, "symmetry": "A2g", "allowed_in": "neither Raman nor infrared", "gruneisen_parameter": 2.35, "slope_cm-1_per_GPa": 3.6, "kinetic_energy_and_motion": "Cu 78%, Zr 16%"}, {"frequency_cm-1": 197, "symmetry": "A1g", "allowed_in": "Raman", "gruneisen_parameter": 1.45, "slope_cm-1_per_GPa": 2.3, "kinetic_energy_and_motion": "Zr 100%"}, {"frequency_cm-1": 206, "symmetry": "Eu", "allowed_in": "infrared", "gruneisen_parameter": 1.95, "slope_cm-1_per_GPa": 3.2, "kinetic_energy_and_motion": "Cu 53%, Zr 46%"}, {"frequency_cm-1": 222, "symmetry": "A2u", "allowed_in": "infrared", "gruneisen_parameter": 1.72, "slope_cm-1_per_GPa": 3.0, "kinetic_energy_and_motion": "P 92%; stretches Zr–P"}, {"frequency_cm-1": 273, "symmetry": "A2g", "allowed_in": "neither Raman nor infrared", "gruneisen_parameter": 1.69, "slope_cm-1_per_GPa": 3.6, "kinetic_energy_and_motion": "P 79%, Zr 21%; stretches Zr–P"}, {"frequency_cm-1": 304, "symmetry": "Eu", "allowed_in": "infrared", "gruneisen_parameter": 1.71, "slope_cm-1_per_GPa": 4.1, "kinetic_energy_and_motion": "P 86%; stretches Zr–P"}, {"frequency_cm-1": 316, "symmetry": "Eg", "allowed_in": "Raman", "gruneisen_parameter": 1.63, "slope_cm-1_per_GPa": 4.1, "kinetic_energy_and_motion": "P 95%; stretches Zr–P"}], "bulk_modulus_GPa": 126, "percent_change_of_axes_for_1_percent_of_volume": {"a": 0.31, "c": 0.38}}, "structure": {"cell": {"a": 6.499, "c": 5.355}, "sites": [["Zr", "8m", 0.1599, 0.3465, 0], ["Cu", "2a", 0, 0, 0.25], ["P", "2c", 0.5, 0.5, 0.25]], "relaxed_in": "r²SCAN", "starting_structure": "a calculated one from the Materials Project"}, "ground_state": {"method": "r²SCAN", "program": "dft", "energy_above_hull_meV_per_atom": 65, "magnetic_order": "none"}, "notes_on_the_results": {"notes": ["If it's really a metal, free electrons largely hide the infrared lines.", "A separate calculation of its harmonic spectrum, by frozen waves, found no imaginary mode at its own wavevectors."]}, "run_times": {"this_property": ["r²SCAN relaxation in a fixed cell, 7 runs (12 atoms, 384 k-points): from 10 s (2 steps) to 20 s (3 steps) on 16 vCPUs (AMD EPYC), summing to 96 s.", "r²SCAN DFPT Γ-point phonons with their ground state, 3 runs (12 atoms, 384 k-points): 12 to 14 min each on 16 vCPUs (AMD EPYC), summing to 40 min.", "Together these used 11 vCPU-hours."]}}